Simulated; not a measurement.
{"material": "amorphous SiO₂", "defect": "Be in place of Si", "method": "These results are calculated by density functional theory, in the hybrid HSE06 unless a key names another functional. The film is modelled by 6 periodic cells, with no surface, which were chosen from 12 for a low energy, a wide gap and few dangling bonds. First the learned potential PET-MAD-S 1.6 quenched them from the melt at about 80 K/ps, with springs to keep hot anions from pairing. r²SCAN then aged each by keeping whichever of over 100 local disturbances lowered it, and r²SCAN+rVV10 relaxed it to zero stress. Plain r²SCAN then relaxed its atoms once more. Each site is a random Si atom of a cell. The film only relaxes about the defect, and isn't melted or annealed with it, so an impurity that was there during growth may be bonded otherwise. Our plane-wave PAW DFT code relaxed each charge at fixed volume and spin, first in r²SCAN (500 eV) from distorted starts and from the neighbouring charges' structures, and then in HSE06 (450 eV) from the best of those, at the k-point (¼, ¼, ¼), with Γ too for the band edges. Spin–orbit coupling and zero-point motion are left out. Charged cells have Kumagai and Oba's correction, and vertical levels that of Gake et al., both in our own code, with the film's dielectric constants from perturbation theory in r²SCAN, at Γ in one to three of its cells.", "known_error": "In our tests, mostly on vacancies, H and main-group guests in oxides and nitrides, a site's thermodynamic level in HSE06 moved by 0.05 eV in VASP at the same structures (root mean square), by 0.2 in a cell four times as large, and by 0.2 with 60% more starts, which moved a mean of six sites by 0.1. Most hardly moved, and a few by 1 eV or more. Those starts moved HSE06's vertical levels by 0.4 eV, and formation energies in both HSE06 and r²SCAN by 0.2, apart from two sites in Si₃N₄. Where we compared them, HSE06's gaps of such cells lay from about 1.5 eV under measured ones (SiO₂ and AlN) to about 1 over (Nb₂O₅), so whether a level near an edge is in a real film's gap isn't settled.", "check_against_measurements": "In HSE06, eleven vertical levels in amorphous oxides were 0.9 eV from measured absorption, photoemission and detrapping energies (root mean square), which misses our bar of 0.6, though an absorption also has the attraction that these leave out. The error in a change was 1.2 eV, against 2.1 for predicting none. HSE06's thermodynamic levels in two silicate glasses failed against redox potentials in melts: under 80% of pairs were in order, and changes were worse than predicting none. A melt compensates each charge and these cells don't, and the errors follow the defect's charge, by about 1 eV for each unit.", "warnings": ["Some of these results are doubtful; see the notes after them."], "definitions": "A level is the Fermi level at which two relaxed charges are equal in energy, whatever barrier lies between them. A vertical level keeps the atoms of its first charge, and has no attraction between electron and hole. Each method's edges are its own highest filled and lowest empty levels of the same cell with nothing added. They can be tail states, and they and the film's own traps can lie on the miscoordinated atoms that a fast quench leaves. U is the level at which a charge gains an electron less that at which it loses one. It is given only at sites where every carrier is on or beside the defect, and the spin on the Be changes in both steps with no bond between anions made or broken, so its mean needn't be the difference of the mean levels. A carrier counts as spread if under about half of it lies in a sphere of 15 atoms' volume. So small a cell can't hold a shallow, hydrogen-like state. A state with no unpaired electron is spin-restricted. Each method has its own state of each charge, which is the lowest that it found, except that one with a spread carrier has to be 0.7 eV lower to count, and one with a carrier trapped elsewhere 0.5 eV. Charges that weren't tried can be lower, as the film itself can trap further carriers. A bond is any contact within 0.45 Å of the covalent radii's sum that no third atom bridges at over 80°. Formation energies have the Fermi level at the method's own valence edge, and exchange atoms with hcp Be and Si. They leave out what the glass itself gained, where undoing the defect shows a gain. If the Be held all the change, its formal valence would be the charge plus 4. An atom's spin or share is that in its Voronoi cell.", "charges_tried": ["0", "−1", "−2"], "site": "1 of 6", "place_angstrom": [5.08, 9.95, 10.34], "bonds_of_the_Si_that_was_there_in_r2scan": "O at 1.59, O at 1.61, O at 1.62, O at 1.63 Å", "the_host_cells_atoms_by_number_of_bonds_in_r2scan": {"O": {"2": 72}, "Si": {"4": 36}}, "structure_before_relaxing_made_from_the_r2scan_host": {"lattice_angstrom": [[11.376, -0.183, 0.083], [-0.183, 11.779, 0.377], [0.083, 0.377, 11.96]], "positions_angstrom": {"O1": [1.97, 9.82, 11.91], "O2": [2.3, 9.64, 4.19], "O3": [10.48, 2.21, 10.49], "O4": [1.3, 4.61, 3.98], "O5": [5.87, 3.27, 6.01], "O6": [4.55, 8.43, 3.78], "O7": [4.61, 11.02, 4.01], "O8": [11.03, 9.3, 10.87], "O9": [1.16, 7.24, 3.78], "O10": [1.61, 10.75, 9.49], "O11": [3.93, 6.27, 11.7], "O12": [4.97, 10.13, 6.44], "O13": [10.45, 5.49, 7.13], "O14": [9.49, 6.19, 12.12], "O15": [6.29, 6.56, 4.25], "O16": [8.74, 8.62, 4.32], "O17": [3.85, 6.69, 9.14], "O18": [0.23, 9.35, 2.57], "O19": [5.28, 1.68, 1.22], "O20": [6.49, 10.69, 10.13], "O21": [9.2, 9.83, 6.56], "O22": [8.81, 4.47, 2.39], "O23": [4.32, 10.02, 8.95], "O24": [0.41, 2.1, 4.07], "O25": [6.4, 5.69, 6.76], "O26": [2.71, 11.08, 7.15], "O27": [5.01, 6.68, 1.91], "O28": [6.47, 3.86, 8.61], "O29": [10.86, 10.85, 0.69], "O30": [0.01, 9.15, 5.22], "O31": [6.12, 5.9, 10.27], "O32": [1.33, 6.48, 8.06], "O33": [1.57, 1.25, 7.79], "O34": [4.58, 4.18, 1.63], "O35": [8.68, 10.7, 11.4], "O36": [2.53, 0.57, 12.23], "O37": [7.26, 2.81, 3.79], "O38": [0.4, 1.68, 1.44], "O39": [8.39, 0.94, 9.36], "O40": [8.34, 3.88, 6.79], "O41": [9.13, 7.06, 2.36], "O42": [0.98, 3.34, 6.29], "O43": [11.14, 4.56, 11.08], "O44": [3.51, 9.99, 1.9], "O45": [5.22, 8.38, 10.73], "O46": [10.27, 3.97, 5.01], "O47": [10.62, 11.44, 3.35], "O48": [2.98, 8.46, 7.41], "O49": [6.85, 8.41, 2.46], "O50": [8.49, 4.7, 10.19], "O51": [8.59, 6.02, 5.35], "O52": [1.84, 8.19, 9.87], "O53": [10.85, 8.11, 7.69], "O54": [10.34, 6.46, 9.56], "O55": [6.0, 0.86, 5.24], "O56": [10.48, 1.89, 7.87], "O57": [2.49, 5.82, 1.98], "O58": [6.36, 3.37, 11.1], "O59": [7.77, 2.43, 1.17], "O60": [2.82, 2.29, 1.79], "O61": [9.56, 1.97, 2.91], "O62": [0.11, 10.85, 7.28], "O63": [9.08, 9.69, 2.03], "O64": [10.58, 11.65, 9.97], "O65": [0.95, 3.55, 8.92], "O66": [7.04, 0.82, 11.59], "O67": [11.23, 5.51, 2.11], "O68": [4.67, 2.54, 3.69], "O69": [4.29, 10.86, 11.42], "O70": [7.08, 10.49, 5.05], "O71": [1.66, 2.88, 11.32], "O72": [7.17, 8.11, 6.27], "Si73": [8.43, 8.43, 2.76], "Si74": [10.99, 1.27, 2.9], "Si75": [2.52, 7.44, 8.6], "Si76": [9.83, 5.47, 10.72], "Si77": [10.29, 10.69, 11.25], "Si78": [1.83, 1.63, 0.7], "Si79": [6.75, 4.14, 7.05], "Si80": [5.96, 2.37, 4.67], "Si81": [9.43, 4.84, 6.08], "Si82": [3.73, 9.78, 3.46], "Si83": [5.6, 11.08, 5.29], "Si84": [8.33, 2.94, 2.59], "Si85": [7.11, 6.62, 5.65], "Si86": [11.09, 6.58, 8.14], "Si87": [2.96, 10.51, 0.49], "Si88": [1.41, 11.43, 8.04], "Si89": [4.35, 2.66, 2.11], "Si90": [10.75, 9.39, 6.72], "Si91": [0.4, 3.38, 10.44], "Si92": [3.75, 9.9, 7.46], "Si93": [4.8, 6.82, 10.46], "Si94": [0.4, 3.55, 4.8], "Si95": [1.25, 9.54, 10.5], "Si96": [0.92, 8.83, 3.95], "Si97": [9.98, 1.26, 9.28], "Si98": [6.57, 1.88, 0.26], "Si99": [9.66, 5.68, 1.75], "Si100": [1.19, 5.85, 2.94], "Si101": [0.66, 2.57, 7.66], "Si102": [8.03, 9.31, 5.59], "Si103": [5.67, 7.51, 3.1], "Si104": [7.53, 11.69, 10.82], "Si105": [10.56, 10.31, 2.19], "Si106": [3.94, 5.63, 1.33], "Si107": [6.88, 4.48, 10.05], "Be108": [5.08, 9.95, 10.34]}}, "gap_in_hse06_ev": 7.56, "gap_in_r2scan_ev": 6.42, "levels": [{"charges": "0/−1", "above_valence_edge_in_hse06_ev": 2.76, "below_conduction_edge_in_hse06_ev": 4.8, "above_valence_edge_in_r2scan_ev": 1.74, "notes_on_hse06": ["Here the spin changes on the atoms beside the Be, and hardly on the Be itself."]}, {"charges": "−1/−2", "above_valence_edge_in_hse06_ev": 4.24, "below_conduction_edge_in_hse06_ev": 3.32, "above_valence_edge_in_r2scan_ev": 3.34, "notes_on_hse06": ["Here the spin changes on the atoms beside the Be, and hardly on the Be itself."]}], "vertical_levels": [{"from_charge": "0", "to_charge": "−1", "above_valence_edge_in_hse06_ev": 7.78, "below_conduction_edge_in_hse06_ev": -0.21, "notes_on_hse06": ["Here it lies within the conduction band."]}, {"from_charge": "−1", "to_charge": "0", "above_valence_edge_in_hse06_ev": 1.0, "below_conduction_edge_in_hse06_ev": 6.56}, {"from_charge": "−1", "to_charge": "−2", "above_valence_edge_in_hse06_ev": 6.12, "below_conduction_edge_in_hse06_ev": 1.44}, {"from_charge": "−2", "to_charge": "−1", "above_valence_edge_in_hse06_ev": 2.81, "below_conduction_edge_in_hse06_ev": 4.75}], "states_in_hse06": [{"charge": "0", "unpaired_electrons": 0, "carriers": "on or beside the defect", "lowest_of_the_charges_tried_at_fermi_levels": "below 2.76 eV", "formation_energy_in_r2scan_ev": 6.19, "bonds_of_the_added_Be": "O at 1.46, O at 1.47, O at 1.71 Å", "new_bonds_between_anions": ["O23–O45 at 1.45 Å"], "other_minima": [{"uncorrected_energy_over_this_in_hse06_ev": 0.71, "unpaired_electrons": 2}], "unpaired_electrons_tried_in_either_method": [0, 2], "starts": {"HSE06": 3, "r²SCAN": 19}, "largest_force_ev_per_angstrom": 0.023, "relaxed_positions_of_atoms_that_moved_over_0.15_angstrom": {"O1": [2.01, 9.84, 12.08], "O3": [10.72, 2.2, 10.48], "O6": [4.42, 8.42, 3.24], "O7": [4.65, 10.79, 4.28], "O10": [1.54, 10.79, 9.73], "O11": [4.27, 6.71, 11.84], "O12": [5.14, 10.01, 6.75], "O13": [10.29, 5.56, 7.22], "O15": [6.16, 6.97, 4.6], "O17": [3.53, 6.38, 9.35], "O20": [6.37, 11.17, 9.92], "O21": [9.44, 10.03, 6.47], "O22": [8.84, 4.49, 2.54], "O23": [4.53, 9.36, 9.43], "O26": [3.12, 10.95, 7.81], "O27": [5.21, 6.19, 2.29], "O29": [10.7, 10.9, 0.68], "O31": [6.06, 5.81, 10.14], "O32": [1.13, 6.52, 8.18], "O33": [1.74, 1.19, 7.75], "O34": [4.4, 4.04, 1.31], "O35": [8.58, 10.69, 11.25], "O36": [2.23, 0.68, 12.1], "O38": [0.29, 1.85, 1.41], "O39": [8.52, 1.15, 9.41], "O41": [9.3, 7.06, 2.4], "O43": [11.15, 4.66, 10.83], "O44": [3.5, 10.53, 1.95], "O45": [5.4, 8.24, 9.73], "O46": [10.39, 4.08, 5.07], "O48": [3.08, 8.29, 7.62], "O49": [6.92, 8.2, 2.41], "O54": [10.11, 6.62, 9.61], "O56": [10.65, 1.88, 7.88], "O59": [7.66, 2.63, 1.21], "O60": [2.78, 2.14, 1.87], "O62": [0.53, 10.71, 7.24], "O65": [1.18, 3.5, 8.89], "O66": [7.22, 0.89, 11.67], "O69": [4.13, 11.23, 11.36], "O70": [7.14, 10.52, 5.29], "O71": [1.72, 3.17, 11.43], "O72": [7.5, 8.15, 6.55], "Si75": [2.37, 7.34, 8.77], "Si83": [5.63, 11.02, 5.53], "Si85": [7.17, 6.74, 5.82], "Si86": [10.91, 6.67, 8.2], "Si87": [2.89, 10.75, 0.47], "Si88": [1.61, 11.37, 8.24], "Si90": [10.92, 9.42, 6.69], "Si91": [0.53, 3.48, 10.38], "Si92": [3.99, 9.62, 7.79], "Si93": [4.77, 6.75, 10.31], "Si95": [1.23, 9.55, 10.71], "Si101": [0.84, 2.52, 7.64], "Si102": [8.18, 9.37, 5.7], "Si104": [7.53, 11.84, 10.73], "Be108": [5.05, 10.7, 10.36]}}, {"charge": "−1", "unpaired_electrons": 1, "carriers": "on or beside the defect", "lowest_of_the_charges_tried_at_fermi_levels": "above 2.76 eV and below 4.24 eV", "formation_energy_in_r2scan_ev": 7.93, "correction_included_in_hse06_ev": 0.53, "bonds_of_the_added_Be": "O at 1.51, O at 1.52, O at 1.52 Å", "atoms_with_most_spin": [{"atom": "O45", "spin": 0.9, "from_the_added_atom_angstrom": 2.8, "bonds": "Si at 1.66 Å"}], "other_minima": [{"uncorrected_energy_over_this_in_hse06_ev": 0.43, "unpaired_electrons": 1}], "unpaired_electrons_tried_in_either_method": [1], "starts": {"HSE06": 4, "r²SCAN": 12}, "largest_force_ev_per_angstrom": 0.011, "relaxed_positions_of_atoms_that_moved_over_0.15_angstrom": {"O1": [2.07, 9.99, 11.87], "O2": [2.26, 9.69, 3.99], "O3": [10.79, 2.23, 10.58], "O6": [4.48, 8.49, 3.55], "O11": [3.95, 5.9, 11.75], "O12": [5.04, 10.05, 6.56], "O13": [10.38, 5.62, 7.09], "O15": [6.15, 6.63, 4.29], "O17": [3.71, 6.5, 9.21], "O20": [6.4, 11.24, 9.91], "O23": [4.3, 9.95, 9.12], "O29": [10.72, 10.91, 0.65], "O31": [6.09, 5.71, 10.23], "O33": [1.66, 1.22, 7.66], "O34": [4.63, 4.12, 1.87], "O35": [8.63, 10.66, 11.22], "O36": [2.3, 0.7, 12.28], "O38": [0.35, 1.92, 1.47], "O39": [8.54, 1.22, 9.57], "O41": [9.21, 7.12, 2.2], "O43": [11.23, 4.69, 10.82], "O44": [3.61, 10.31, 1.8], "O45": [5.12, 8.1, 10.82], "O51": [8.49, 5.92, 5.27], "O54": [10.15, 6.56, 9.51], "O55": [6.13, 0.75, 5.3], "O56": [10.61, 2.01, 7.98], "O59": [7.7, 2.56, 1.25], "O62": [0.15, 10.9, 7.13], "O65": [1.25, 3.49, 8.94], "O66": [7.24, 0.8, 11.79], "O68": [4.69, 2.35, 3.79], "O69": [4.18, 11.51, 11.29], "O70": [7.03, 10.33, 4.99], "O71": [1.8, 3.18, 11.48], "Si78": [1.8, 1.79, 0.78], "Si82": [3.72, 9.89, 3.33], "Si87": [2.99, 10.81, 0.38], "Si89": [4.37, 2.57, 2.22], "Si91": [0.61, 3.5, 10.43], "Si92": [3.84, 9.83, 7.63], "Si93": [4.72, 6.54, 10.47], "Si97": [10.12, 1.36, 9.39], "Si101": [0.81, 2.58, 7.68], "Si106": [3.97, 5.49, 1.39], "Si107": [6.9, 4.33, 10.04], "Be108": [4.96, 10.87, 10.15]}}, {"charge": "−2", "unpaired_electrons": 0, "lowest_of_the_charges_tried_at_fermi_levels": "above 4.24 eV", "formation_energy_in_r2scan_ev": 11.27, "correction_included_in_hse06_ev": 1.89, "bonds_of_the_added_Be": "O at 1.58, O at 1.60, O at 1.64, O at 1.68 Å", "unpaired_electrons_tried_in_either_method": [0], "starts": {"HSE06": 2, "r²SCAN": 9}, "largest_force_ev_per_angstrom": 0.013, "relaxed_positions_of_atoms_that_moved_over_0.15_angstrom": {"O20": [6.48, 10.73, 9.98], "O23": [4.2, 9.93, 9.08], "O44": [3.4, 10.15, 1.95], "O69": [4.41, 10.95, 11.48], "Si87": [3.07, 10.59, 0.41], "Si92": [3.8, 9.86, 7.6]}}], "notes_on_the_results": {"warnings": ["HSE06 often shares a hole between two O in silica, as at five of our six sites of Al there, where spin resonance finds it on one."]}}